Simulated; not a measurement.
{"series": "The ions of LuIₙ, in the gas", "what_changes": "the number of I ligands, n", "about": "These values are gathered from the members' own records, and the series may have further members that aren't given here. A pair of members is compared in the methods that have both. The methods disagree on it if two put it in opposite orders, each by more than any stated margin, and it's otherwise too close to tell if one is within that margin. Signs are counted likewise. A percentage is null where the mean size is within the margin. Agreement between methods doesn't show that they're right.", "quantities": [{"quantity": "the vertical ionisation energy, in eV", "methods_and_checks": ["Single points in PySCF, in a triple-zeta basis with diffuse functions (quadruple zeta for CCSD(T)), on ωB97X-D3(BJ) structures, with a shared spin–orbit shift and, unless the value is vertical, zero-point energy. A member may never have been made. The check that follows covers only the members that are marked as within it. On 24 measured vertical ionisation energies of transition metals' compounds (d⁰ and d¹⁰ halides and oxides, metallocenes and two carbonyls), ωB97M-V is off by a mean of 0.22 eV (2.3%), which passes the limit of 5% that was set beforehand, as do its trends."], "members": [{"member": "LuI", "ωB97M-V": 7.1, "PBE0-D3(BJ)": 6.81, "r²SCAN-D4": 6.67, "B2GP-PLYP-D3(BJ)": 6.86, "CCSD(T)": 6.94}, {"member": "LuI2", "ωB97M-V": 6.88, "PBE0-D3(BJ)": 6.89, "r²SCAN-D4": 6.87, "B2GP-PLYP-D3(BJ)": 6.84, "CCSD(T)": 6.78}, {"member": "LuI3", "ωB97M-V": 9.65, "PBE0-D3(BJ)": 9.17, "r²SCAN-D4": 8.98, "B2GP-PLYP-D3(BJ)": 9.4, "CCSD(T)": 9.61}], "agreement": {"margin": 0.05, "all methods": {"on_each_member's_sign": {"agree": 3, "disagree": 0}, "on_each_pair's_order": {"agree": 2, "disagree": 1}}, "PBE0-D3(BJ) against ωB97M-V": {"on_each_member's_sign": {"agree": 3, "disagree": 0}, "on_each_pair's_order": {"agree": 2, "disagree": 1}, "mean_difference": -0.253, "mean_absolute_difference_as_percent_of_the_mean_size": 3.3, "mean_absolute_difference_in_changes_between_members_as_percent_of_their_mean_size": 17.7}, "r²SCAN-D4 against ωB97M-V": {"on_each_member's_sign": {"agree": 3, "disagree": 0}, "on_each_pair's_order": {"agree": 2, "disagree": 1}, "mean_difference": -0.37, "mean_absolute_difference_as_percent_of_the_mean_size": 4.7, "mean_absolute_difference_in_changes_between_members_as_percent_of_their_mean_size": 23.8}, "B2GP-PLYP-D3(BJ) against ωB97M-V": {"on_each_member's_sign": {"agree": 3, "disagree": 0}, "on_each_pair's_order": {"agree": 2, "disagree": 0, "too_close_to_tell": 1}, "mean_difference": -0.177, "mean_absolute_difference_as_percent_of_the_mean_size": 2.2, "mean_absolute_difference_in_changes_between_members_as_percent_of_their_mean_size": 7.6}, "CCSD(T) against ωB97M-V": {"on_each_member's_sign": {"agree": 3, "disagree": 0}, "on_each_pair's_order": {"agree": 3, "disagree": 0}, "mean_difference": -0.1, "mean_absolute_difference_as_percent_of_the_mean_size": 1.3, "mean_absolute_difference_in_changes_between_members_as_percent_of_their_mean_size": 4.3}}}, {"quantity": "the adiabatic ionisation energy, in eV", "methods_and_checks": ["Single points in PySCF, in a triple-zeta basis with diffuse functions (quadruple zeta for CCSD(T)), on ωB97X-D3(BJ) structures, with a shared spin–orbit shift and, unless the value is vertical, zero-point energy. A member may never have been made. Each ion has the lowest form that any start reached. Other isomers weren't searched for, and may lie lower. The check that follows covers only the members that are marked as within it. On 23 measured adiabatic ionisation energies of transition metals' compounds (small oxides, carbonyls, Cp compounds and three monofluorides), ωB97M-V is off by a mean of 0.22 eV (2.9%), which passes the limit of 5% that was set beforehand, as do its trends."], "members": [{"member": "LuI", "ωB97M-V": 7.12, "PBE0-D3(BJ)": 6.82, "r²SCAN-D4": 6.68, "B2GP-PLYP-D3(BJ)": 6.89, "CCSD(T)": 7.0}, {"member": "LuI2", "ωB97M-V": 6.8, "PBE0-D3(BJ)": 6.78, "r²SCAN-D4": 6.74, "B2GP-PLYP-D3(BJ)": 6.77, "CCSD(T)": 6.77}, {"member": "LuI3", "ωB97M-V": 9.19, "PBE0-D3(BJ)": 8.99, "r²SCAN-D4": 9.0, "B2GP-PLYP-D3(BJ)": 9.09, "CCSD(T)": 9.22}], "agreement": {"margin": 0.05, "all methods": {"on_each_member's_sign": {"agree": 3, "disagree": 0}, "on_each_pair's_order": {"agree": 2, "disagree": 1}}, "PBE0-D3(BJ) against ωB97M-V": {"on_each_member's_sign": {"agree": 3, "disagree": 0}, "on_each_pair's_order": {"agree": 2, "disagree": 0, "too_close_to_tell": 1}, "mean_difference": -0.173, "mean_absolute_difference_as_percent_of_the_mean_size": 2.3, "mean_absolute_difference_in_changes_between_members_as_percent_of_their_mean_size": 11.7}, "r²SCAN-D4 against ωB97M-V": {"on_each_member's_sign": {"agree": 3, "disagree": 0}, "on_each_pair's_order": {"agree": 2, "disagree": 1}, "mean_difference": -0.23, "mean_absolute_difference_as_percent_of_the_mean_size": 3.0, "mean_absolute_difference_in_changes_between_members_as_percent_of_their_mean_size": 15.9}, "B2GP-PLYP-D3(BJ) against ωB97M-V": {"on_each_member's_sign": {"agree": 3, "disagree": 0}, "on_each_pair's_order": {"agree": 3, "disagree": 0}, "mean_difference": -0.12, "mean_absolute_difference_as_percent_of_the_mean_size": 1.6, "mean_absolute_difference_in_changes_between_members_as_percent_of_their_mean_size": 8.4}, "CCSD(T) against ωB97M-V": {"on_each_member's_sign": {"agree": 3, "disagree": 0}, "on_each_pair's_order": {"agree": 3, "disagree": 0}, "mean_difference": -0.04, "mean_absolute_difference_as_percent_of_the_mean_size": 0.8, "mean_absolute_difference_in_changes_between_members_as_percent_of_their_mean_size": 6.3}}}, {"quantity": "the adiabatic electron affinity, in eV", "methods_and_checks": ["Single points in PySCF, in a triple-zeta basis with diffuse functions (quadruple zeta for CCSD(T)), on ωB97X-D3(BJ) structures, with a shared spin–orbit shift and, unless the value is vertical, zero-point energy. A member may never have been made. Each ion has the lowest form that any start reached. Other isomers weren't searched for, and may lie lower. The check that follows covers only the members that are marked as within it. On 36 measured adiabatic electron affinities of transition metals' compounds (mostly oxides and carbonyls, with only two halides), ωB97M-V is off by a mean of 0.20 eV (9.8%), which passes the limit of 12% that was set beforehand, as do its trends."], "members": [{"member": "LuI", "note": "The spin–orbit shift, which is only rough for a transition metal's ions, is 0.13 eV for this value. LuI⁻ holds its electron so weakly that more diffuse functions might bind it markedly more.", "ωB97M-V": 0.3, "PBE0-D3(BJ)": 0.56, "r²SCAN-D4": 0.7, "B2GP-PLYP-D3(BJ)": 0.33, "CCSD(T)": 0.5}, {"member": "LuI2", "ωB97M-V": 2.02, "PBE0-D3(BJ)": 1.8, "r²SCAN-D4": 1.66, "B2GP-PLYP-D3(BJ)": 1.88, "CCSD(T)": 2.01}, {"member": "LuI3", "ωB97M-V": 1.69, "PBE0-D3(BJ)": 1.77, "r²SCAN-D4": 1.81, "B2GP-PLYP-D3(BJ)": 1.7, "CCSD(T)": 1.76}], "agreement": {"margin": 0.05, "all methods": {"on_each_member's_sign": {"agree": 3, "disagree": 0}, "on_each_pair's_order": {"agree": 2, "disagree": 1}}, "PBE0-D3(BJ) against ωB97M-V": {"on_each_member's_sign": {"agree": 3, "disagree": 0}, "on_each_pair's_order": {"agree": 2, "disagree": 0, "too_close_to_tell": 1}, "mean_difference": 0.04, "mean_absolute_difference_as_percent_of_the_mean_size": 14.0, "mean_absolute_difference_in_changes_between_members_as_percent_of_their_mean_size": 27.9}, "r²SCAN-D4 against ωB97M-V": {"on_each_member's_sign": {"agree": 3, "disagree": 0}, "on_each_pair's_order": {"agree": 2, "disagree": 1}, "mean_difference": 0.0533, "mean_absolute_difference_as_percent_of_the_mean_size": 21.9, "mean_absolute_difference_in_changes_between_members_as_percent_of_their_mean_size": 44.2}, "B2GP-PLYP-D3(BJ) against ωB97M-V": {"on_each_member's_sign": {"agree": 3, "disagree": 0}, "on_each_pair's_order": {"agree": 3, "disagree": 0}, "mean_difference": -0.0333, "mean_absolute_difference_as_percent_of_the_mean_size": 4.5, "mean_absolute_difference_in_changes_between_members_as_percent_of_their_mean_size": 9.9}, "CCSD(T) against ωB97M-V": {"on_each_member's_sign": {"agree": 3, "disagree": 0}, "on_each_pair's_order": {"agree": 3, "disagree": 0}, "mean_difference": 0.0867, "mean_absolute_difference_as_percent_of_the_mean_size": 7.0, "mean_absolute_difference_in_changes_between_members_as_percent_of_their_mean_size": 12.2}}}, {"quantity": "the peak of the total cross section for ionisation by electrons, in Å²", "methods_and_checks": ["The binary-encounter-Bethe (BEB) model, on PySCF's Hartree–Fock orbitals with its threshold moved to DFT's ionisation energy, or on G₀W₀'s levels from ωB97X-D3(BJ). Both have core potentials beyond Ne. On 1 measured peak cross section of a transition metal's compound, BEB on Hartree–Fock's levels is off by 0.30 Å² (2.0%), but that is too few to judge."], "members": [{"member": "LuI", "BEB on Hartree–Fock's levels": 10.7, "BEB on G₀W₀'s levels": 11.4}, {"member": "LuI2", "BEB on Hartree–Fock's levels": 14.8, "BEB on G₀W₀'s levels": 16.0}, {"member": "LuI3", "BEB on Hartree–Fock's levels": 18.8, "BEB on G₀W₀'s levels": 20.5}], "agreement": {"BEB on G₀W₀'s levels against BEB on Hartree–Fock's levels": {"on_each_member's_sign": {"agree": 3, "disagree": 0}, "on_each_pair's_order": {"agree": 3, "disagree": 0}, "mean_difference": 1.2, "mean_absolute_difference_as_percent_of_the_mean_size": 8.1, "mean_absolute_difference_in_changes_between_members_as_percent_of_their_mean_size": 12.3}}}, {"quantity": "the mean static electronic polarisability, in Å³", "methods_and_checks": ["ωB97M-V without its VV10 term, in PySCF, with all electrons in x2c-TZVPPall and diffuse functions. The polarisability is the electronic part alone, from the dipole in small static fields. The check that follows covers only the members that are marked as within it. On 16 measured polarisabilities (of hydrides, halides, three metallocenes and OsO4), ωB97M-V is off by a mean of 0.31 Å³ (3.6%), which passes the limit of 6% that was set beforehand, as do its trends."], "members": [{"member": "LuI", "ωB97M-V": 18.4}, {"member": "LuI2", "ωB97M-V": 19.8}, {"member": "LuI3", "ωB97M-V": 21.3}]}]}